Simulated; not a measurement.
{"formula": "PtN2Se2", "space_group": "C2/m", "property": "effective masses", "method": {"name": "r²SCAN+rVV10 without spin–orbit coupling or phonons, as the bare bands' conductivity masses, averaged over each edge's carriers at 300 K", "program": "The DFT code and BoltzTraP2 26.3.1", "known_error": "We have no test on bands as narrow as its holes', whose masses depend strongly on the functional, and whose real carriers often hop as small polarons, while in our tests the electrons' masses of 12 semiconductors were 8% off HSE06's."}, "notes": ["The layers lie in the ab plane.", "A carrier's mass is the harmonic mean over directions.", "The distance to the next band is the least at one k-point, among the states within 0.1 eV of the edge.", "Spin–orbit coupling on its heavy atoms can change the masses markedly.", "Values are capped at 50 mₑ. A heavier mass is only rough, and the interpolation's noise can make it far too light.", "Coordinates of k are in the reciprocal axes of the conventional cell.", "The remaining notes are on the crystal's structure and ground state.", "The gap in r²SCAN+rVV10 is typically 20 to 30% too narrow, by our tests.", "With spin–orbit coupling a gap in r²SCAN+rVV10 is usually too narrow, so it needn't be nearer the real one than the gap without."], "caution": "Some of these results are doubtful; see the notes after them.", "structure": {"cell": {"a": 6.392, "b": 3.684, "c": 9.407, "beta": 97.41}, "sites": [["Pt", "2a", 0, 0, 0], ["N", "4i", 0.0497, 0, 0.4568], ["Se", "4i", 0.36, 0, 0.1417]], "relaxed_in": "r²SCAN+rVV10", "starting_structure": "a calculated one from the Alexandria database"}, "values": {"electron_mass_mₑ": 0.64, "electron_masses_by_direction_mₑ": {"along a": 0.43, "along b": 0.45, "normal to the ab plane": 7.3}, "electron_mass_within_layers_mₑ": 0.44, "electron_density_of_states_mass_mₑ": 4.3, "effective_density_of_conduction_states_at_300_K_per_cm3": 2.2e+20, "conduction_bottom_at": "near k = (0, 0.5, 0.5)", "distance_to_the_next_conduction_band_eV": 0.5, "hole_mass_mₑ": 4.4, "hole_masses_by_direction_mₑ": {"along a": 2.8, "along b": 3.1, "normal to the ab plane": "over 50"}, "hole_mass_within_layers_mₑ": 3.0, "hole_density_of_states_mass_mₑ": 11, "effective_density_of_valence_states_at_300_K_per_cm3": 9.7e+20, "valence_top_at": "near k = (0.12, 0, 0.05)", "distance_to_the_next_valence_band_eV": 0.01}, "ground_state": {"method": "r²SCAN+rVV10", "program": "dft", "energy_above_hull_meV_per_atom": 23, "magnetic_order": "none"}, "notes_on_the_results": {"notes": ["Holes, whose edge lies at a point near k = (0.12, 0, 0.05): 2.84 mₑ along a, 3.12 along b and 220 normal to the ab plane, with a harmonic mean of 4.42. Within the layers the mass runs from 2.84 mₑ along a to 3.12 along b, with a harmonic mean of 2.97. Their density-of-states mass, with all bands and valleys, is 11.4 mₑ. At the edge's own wavevector, the next band lies 0.04 eV lower. Among the states within 0.1 eV of the edge, that vertical distance falls to about 0.01 eV.", "HSE06 puts the conduction bottom near k = (0.25, 0.24, −0.53), so the electrons' masses may differ from these.", "HSE06 puts the valence top at Γ, so the holes' masses may differ from these.", "A check of the slopes at some points suggests that the interpolation makes the holes about 9% too light."]}, "run_times": {"this_property": ["r²SCAN+rVV10 single point with band energies, 3 runs (5 atoms, 72 k-points): from 8 s (bands at 2 k-points) to 12 s (bands at 269 k-points) on 4 vCPUs (AMD EPYC), summing to 31 s.", "r²SCAN+rVV10 single point with band energies, 3 runs (5 atoms, 72 k-points): from 7 s to 9 s (both of those: bands at 320 k-points) on 16 vCPUs (AMD EPYC), summing to 24 s.", "BoltzTraP2, band interpolation and Boltzmann transport (5 atoms, 5 bands, 664 irreducible k-points): 11 s on 4 vCPUs (Intel Xeon).", "Together these used 9.2 vCPU-minutes."]}}